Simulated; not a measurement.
{"formula": "Cu15Ta3Nb2S20", "space_group": "P-42m", "property": "band gap under pressure", "method": {"name": "r²SCAN, from cells of slightly less and more volume with the shape and atoms relaxed, at 0 K", "program": "dft", "known_error": "In our tests of r²SCAN on nine mostly stiff crystals without moments, the gap's dE/d ln V was on average 1.0 eV from the measured one and its dE/dP 7 meV per GPa, though a soft crystal's error per GPa can be many times that."}, "notes": ["The slopes leave out spin–orbit coupling, which can change them.", "The remaining notes are on the crystal's structure and ground state.", "r²SCAN puts Cu's and Ag's filled d levels too high, so such a compound's gap is typically 0.6 to 1.1 eV too narrow, and can close."], "caution": "Some of these results are doubtful; see the notes after them.", "structure": {"cell": {"a": 5.49, "c": 27.449}, "sites": [["Cu", "1a", 0, 0, 0], ["Cu", "2f", 0.5, 0, 0.5], ["Cu", "2g", 0, 0, 0.1996], ["Cu", "2g", 0, 0, 0.3999], ["Cu", "4m", 0, 0.5, 0.0999], ["Cu", "4m", 0, 0.5, 0.2999], ["Ta", "1c", 0, 0, 0.5], ["Ta", "2g", 0, 0, 0.2998], ["Nb", "2g", 0, 0, 0.0999], ["S", "4n", 0.2431, 0.2431, 0.0513], ["S", "4n", 0.2425, 0.2425, 0.2513], ["S", "4n", 0.2425, 0.2425, 0.4515], ["S", "4n", 0.2425, 0.2425, 0.6516], ["S", "4n", 0.243, 0.243, 0.8515]], "relaxed_in": "r²SCAN", "starting_structure": "a guess, made by putting other elements into another crystal's structure, and relaxing or resizing it with learned potentials"}, "values": {"gap_slope_with_pressure_meV_per_GPa": 0.7, "gap_slope_with_log_volume_eV": -0.03, "least_direct_gap_slope_with_log_volume_eV": null, "hydrostatic_bulk_modulus_GPa": 42.7}, "ground_state": {"method": "r²SCAN", "program": "dft", "energy_above_hull_meV_per_atom": 0, "band_gap_eV": 1.88, "band_gap_with_spin_orbit_eV": 1.84, "magnetic_order": "none"}, "notes_on_the_results": {"notes": ["With 2% less and more volume (steps of 0.02 in ln V), and the shape and atoms relaxed, the pressure changes by +0.89 and −0.81 GPa, which is a bulk modulus of 42.7 GPa. Each 1% of volume changes a by 0.33% and c by 0.33%.", "The r²SCAN gap changes by 0 meV when squeezed and by −2 meV when stretched, so dE/d ln V is −0.03 eV and dE/dP is 0.7 meV per GPa. The two sides differ, so that slope is rough.", "The least direct gap is given no slope, since the cell folds the bands of a smaller one.", "A slope of under 1 eV in the volume is within the method's error, so even its sign is unsure."]}, "run_times": {"this_property": ["r²SCAN relaxation in a fixed cell, 5 runs (40 atoms, 50 k-points): from 25 s (3 steps) to 64 s (5 steps) on 16 vCPUs (AMD EPYC), summing to 3.5 min.", "r²SCAN single point with band energies, 3 runs (40 atoms, bands at 17 k-points): from 18 s (25 k-points) to 61 s (16 k-points) on 16 vCPUs (Intel Xeon), summing to 2.0 min.", "Together these used 88 vCPU-minutes."]}}